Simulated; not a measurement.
{"formula": "NiRhSb6", "space_group": "C2/m", "property": "orbital make-up of the electronic states", "method": {"name": "r²SCAN+rVV10, with Löwdin's projections of the states", "program": "our DFT code", "known_error": "In our tests on 61 crystals, our DFT code and VASP agreed within 0.05 eV on a centre and 1 point on a share nine times in ten, but another choice of orbitals often changes a share by 10 to 60% of itself, and typically moves a centre by 0.1 eV, or by 0.3 for an early metal's d and 0.7 for a metal's p."}, "notes": ["Our DFT code projects the states on free atoms' orbitals, made orthogonal by Löwdin's method, and our own script averages over energy, so counts and shares are approximate.", "A shell's centre is the mean energy of the middle 80% of its filled states, over all its element's atoms, and its marks are the means around their 10% and 90% points. Its count includes its share of the bonds, so a formally empty shell has one too.", "Energies are from the Fermi level, and states are counted down to −12 eV, or −17 for Sb 5s and Sb 5p. A shell may have gaps between its marks, so its centre is a mean and needn't be a level. Weight in a distant band can pull a mark far out, and the centre too.", "Densities of states are of both spins, and are converged to about 5%, except beside narrow peaks and in dips. Those at the Fermi level are averaged over about 0.1 eV, so beside a steep edge they take in its tail.", "The rest of the states lies in shells that aren't named, such as most elements' outer s, or in no orbital, as between the atoms. Most metals' empty p shells aren't projected on, so their neighbours' counts and shares take in part of that weight.", "These states are calculated without spin–orbit coupling, which would split Sb 5p."], "values": {"filled_shells": {"Ni 3d": {"electrons_per_atom": 8.9, "centre_eV": -2.8, "lower_mark_eV": -4.0, "upper_mark_eV": -1.8}, "Rh 4d": {"electrons_per_atom": 8.4, "centre_eV": -3.38, "lower_mark_eV": -5.4, "upper_mark_eV": -1.9}, "Sb 5s": {"electrons_per_atom": 1.7, "centre_eV": -9.79, "lower_mark_eV": -12.1, "upper_mark_eV": -5.0}, "Sb 5p": {"electrons_per_atom": 3.2, "centre_eV": -3.65, "lower_mark_eV": -7.7, "upper_mark_eV": -1.4}}, "states_at_the_fermi_level_per_eV_per_atom": 0.36, "mean_states_per_eV_per_atom_in_ranges_from_the_fermi_level": {"−1.5 to 0 eV": 0.28, "−0.3 to 0 eV": 0.35, "0 to 0.3 eV": 0.44, "0 to 1.5 eV": 0.48}, "shares_at_the_fermi_level_percent": {"Sb 5p": 47, "Ni 3d": 22, "Sb 5s": 15, "Rh 4d": 13, "the rest": 4}, "states_at_the_fermi_level_per_eV_per_atom_of_its_element": {"Ni 3d": 0.63, "Rh 4d": 0.38, "Sb 5s": 0.071, "Sb 5p": 0.23}}, "structure": {"cell": {"a": 13.023, "b": 9.231, "c": 9.209, "beta": 134.99}, "sites": [["Ni", "4e", 0.25, 0.25, 0], ["Rh", "4f", 0.25, 0.25, 0.5], ["Sb", "4i", 0.1531, 0, 0.312], ["Sb", "4i", 0.1589, 0, 0.9951], ["Sb", "8j", 0.0038, 0.3383, 0.6604], ["Sb", "8j", 0.1617, 0.3438, 0.1581]], "relaxed_in": "r²SCAN+rVV10", "starting_structure": "a calculated one from the Alexandria database"}, "ground_state": {"method": "r²SCAN+rVV10", "program": "our DFT code", "energy_above_hull_meV_per_atom": 27, "magnetic_order": "none"}, "notes_on_the_results": {"notes": ["Within 1.5 eV of the Fermi level the density of states, per eV and atom and averaged over about 0.1 eV, is highest (0.63) at the lower end of that range. Within 1.5 eV of the Fermi level it is lowest (0.010) at −0.60 eV."]}, "run_times": {"this_property": ["Our DFT code, r²SCAN+rVV10 single point with density of states (16 atoms, 6×6×6 k-mesh, 10×10×10 k-mesh for the density of states): 73 s on 16 vCPUs (AMD EPYC)."]}}